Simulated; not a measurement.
{"series": "Ions by the loss of Me from MMe2(nPr), in the gas", "what_changes": "the central atom, M", "about": "These values are gathered from the members' own records, and the series may have further members that aren't given here. A pair of members is compared in the methods that have both. The methods disagree on it if two put it in opposite orders, each by more than any stated margin, and it's otherwise too close to tell if one is within that margin. Signs are counted likewise. A percentage is null where the mean size is within the margin. Agreement between methods doesn't show that they're right.", "quantities": [{"quantity": "the threshold at 0 K of dissociative attachment, with the electron on what is lost, in eV", "methods_and_checks": ["A threshold is the least energy that an electron has to bring for the parts at rest, with no barrier or resonance calculated, and a negative one means that the step gives out energy. Single points in PySCF, in a triple-zeta basis with diffuse functions (quadruple zeta for CCSD(T)), on ωB97X-D3(BJ) structures, with a shared spin–orbit shift and, unless the value is vertical, zero-point energy. A member may never have been made. Each ion has the lowest form that any start reached. Other isomers weren't searched for, and may lie lower. Thresholds of attachment aren't checked against measurements."], "members": [{"member": "e⁻ + AlMe2(nPr) → AlMe(nPr) + CH3⁻", "ωB97M-V": 3.6, "PBE0-D3(BJ)": 3.46, "r²SCAN-D4": 3.39, "B2GP-PLYP-D3(BJ)": 3.51, "CCSD(T)": 3.5}, {"member": "e⁻ + GaMe2(nPr) → GaMe(nPr) + CH3⁻", "ωB97M-V": 3.19, "PBE0-D3(BJ)": 3.2, "r²SCAN-D4": 3.11, "B2GP-PLYP-D3(BJ)": 3.23, "CCSD(T)": 3.21}, {"member": "e⁻ + InMe2(nPr) → InMe(nPr) + CH3⁻", "ωB97M-V": 2.68, "PBE0-D3(BJ)": 2.67, "r²SCAN-D4": 2.54, "B2GP-PLYP-D3(BJ)": 2.67, "CCSD(T)": 2.66}, {"member": "e⁻ + SiMe2(nPr) → SiMe(nPr) + CH3⁻", "ωB97M-V": 2.51, "PBE0-D3(BJ)": 2.88, "r²SCAN-D4": 2.91, "B2GP-PLYP-D3(BJ)": 2.72, "CCSD(T)": 2.58}], "agreement": {"margin": 0.05, "all methods": {"on_each_member's_sign": {"agree": 4, "disagree": 0}, "on_each_pair's_order": {"agree": 5, "disagree": 1}}, "PBE0-D3(BJ) against ωB97M-V": {"on_each_member's_sign": {"agree": 4, "disagree": 0}, "on_each_pair's_order": {"agree": 5, "disagree": 1}, "mean_difference": 0.0575, "mean_absolute_difference_as_percent_of_the_mean_size": 4.4, "mean_absolute_difference_in_changes_between_members_as_percent_of_their_mean_size": 41.0}, "r²SCAN-D4 against ωB97M-V": {"on_each_member's_sign": {"agree": 4, "disagree": 0}, "on_each_pair's_order": {"agree": 5, "disagree": 1}, "mean_difference": -0.0075, "mean_absolute_difference_as_percent_of_the_mean_size": 6.9, "mean_absolute_difference_in_changes_between_members_as_percent_of_their_mean_size": 50.0}, "B2GP-PLYP-D3(BJ) against ωB97M-V": {"on_each_member's_sign": {"agree": 4, "disagree": 0}, "on_each_pair's_order": {"agree": 5, "disagree": 0, "too_close_to_tell": 1}, "mean_difference": 0.0375, "mean_absolute_difference_as_percent_of_the_mean_size": 2.9, "mean_absolute_difference_in_changes_between_members_as_percent_of_their_mean_size": 25.1}, "CCSD(T) against ωB97M-V": {"on_each_member's_sign": {"agree": 4, "disagree": 0}, "on_each_pair's_order": {"agree": 6, "disagree": 0}, "mean_difference": -0.0075, "mean_absolute_difference_as_percent_of_the_mean_size": 1.8, "mean_absolute_difference_in_changes_between_members_as_percent_of_their_mean_size": 14.6}}}, {"quantity": "the threshold at 0 K of dissociative ionisation, in eV", "methods_and_checks": ["A threshold is the least energy that an electron has to bring for the parts at rest, with no barrier or resonance calculated, and a negative one means that the step gives out energy. Single points in PySCF, in a triple-zeta basis with diffuse functions (quadruple zeta for CCSD(T)), on ωB97X-D3(BJ) structures, with a shared spin–orbit shift and, unless the value is vertical, zero-point energy. A member may never have been made. Each ion has the lowest form that any start reached. Other isomers weren't searched for, and may lie lower. The check that follows covers only the members that are marked as within it. On 16 measured thresholds of dissociative ionisation (of halomethanes, three hydrides and three carbonyls), ωB97M-V is off by a mean of 0.25 eV (2.1%), which passes the limit of 3% that was set beforehand, as do its trends."], "members": [{"member": "e⁻ + AlMe2(nPr) → AlMe(nPr)⁺ + CH3 + 2 e⁻", "ωB97M-V": 9.37, "PBE0-D3(BJ)": 9.29, "r²SCAN-D4": 9.22, "B2GP-PLYP-D3(BJ)": 9.35, "CCSD(T)": 9.48}, {"member": "e⁻ + GaMe2(nPr) → GaMe(nPr)⁺ + CH3 + 2 e⁻", "ωB97M-V": 8.96, "PBE0-D3(BJ)": 8.85, "r²SCAN-D4": 8.79, "B2GP-PLYP-D3(BJ)": 8.88, "CCSD(T)": 9.05}, {"member": "e⁻ + InMe2(nPr) → InMe(nPr)⁺ + CH3 + 2 e⁻", "ωB97M-V": 8.39, "PBE0-D3(BJ)": 8.23, "r²SCAN-D4": 8.12, "B2GP-PLYP-D3(BJ)": 8.24, "CCSD(T)": 8.4}, {"member": "e⁻ + SiMe2(nPr) → SiMe(nPr)⁺ + CH3 + 2 e⁻", "ωB97M-V": 10.04, "PBE0-D3(BJ)": 10.04, "r²SCAN-D4": 9.95, "B2GP-PLYP-D3(BJ)": 10.06, "CCSD(T)": 10.21}], "agreement": {"margin": 0.05, "all methods": {"on_each_member's_sign": {"agree": 4, "disagree": 0}, "on_each_pair's_order": {"agree": 6, "disagree": 0}}, "PBE0-D3(BJ) against ωB97M-V": {"on_each_member's_sign": {"agree": 4, "disagree": 0}, "on_each_pair's_order": {"agree": 6, "disagree": 0}, "mean_difference": -0.0875, "mean_absolute_difference_as_percent_of_the_mean_size": 1.0, "mean_absolute_difference_in_changes_between_members_as_percent_of_their_mean_size": 9.5}, "r²SCAN-D4 against ωB97M-V": {"on_each_member's_sign": {"agree": 4, "disagree": 0}, "on_each_pair's_order": {"agree": 6, "disagree": 0}, "mean_difference": -0.17, "mean_absolute_difference_as_percent_of_the_mean_size": 1.8, "mean_absolute_difference_in_changes_between_members_as_percent_of_their_mean_size": 10.4}, "B2GP-PLYP-D3(BJ) against ωB97M-V": {"on_each_member's_sign": {"agree": 4, "disagree": 0}, "on_each_pair's_order": {"agree": 6, "disagree": 0}, "mean_difference": -0.0575, "mean_absolute_difference_as_percent_of_the_mean_size": 0.7, "mean_absolute_difference_in_changes_between_members_as_percent_of_their_mean_size": 10.6}, "CCSD(T) against ωB97M-V": {"on_each_member's_sign": {"agree": 4, "disagree": 0}, "on_each_pair's_order": {"agree": 6, "disagree": 0}, "mean_difference": 0.095, "mean_absolute_difference_as_percent_of_the_mean_size": 1.0, "mean_absolute_difference_in_changes_between_members_as_percent_of_their_mean_size": 9.3}}}, {"quantity": "the threshold at 0 K of dissociative attachment, with the electron on what remains, in eV", "methods_and_checks": ["A threshold is the least energy that an electron has to bring for the parts at rest, with no barrier or resonance calculated, and a negative one means that the step gives out energy. Single points in PySCF, in a triple-zeta basis with diffuse functions (quadruple zeta for CCSD(T)), on ωB97X-D3(BJ) structures, with a shared spin–orbit shift and, unless the value is vertical, zero-point energy. A member may never have been made. Each ion has the lowest form that any start reached. Other isomers weren't searched for, and may lie lower. Thresholds of attachment aren't checked against measurements."], "members": [{"member": "e⁻ + AlMe2(nPr) → AlMe(nPr)⁻ + CH3", "ωB97M-V": 2.63, "PBE0-D3(BJ)": 2.53, "r²SCAN-D4": 2.44, "B2GP-PLYP-D3(BJ)": 2.57, "CCSD(T)": 2.48}, {"member": "e⁻ + GaMe2(nPr) → GaMe(nPr)⁻ + CH3", "ωB97M-V": 2.21, "PBE0-D3(BJ)": 2.19, "r²SCAN-D4": 2.03, "B2GP-PLYP-D3(BJ)": 2.2, "CCSD(T)": 2.16}, {"member": "e⁻ + InMe2(nPr) → InMe(nPr)⁻ + CH3", "ωB97M-V": 1.5, "PBE0-D3(BJ)": 1.44, "r²SCAN-D4": 1.24, "B2GP-PLYP-D3(BJ)": 1.39, "CCSD(T)": 1.38}, {"member": "e⁻ + SiMe2(nPr) → SiMe(nPr)⁻ + CH3", "ωB97M-V": 2.19, "PBE0-D3(BJ)": 2.22, "r²SCAN-D4": 2.07, "B2GP-PLYP-D3(BJ)": 2.21, "CCSD(T)": 2.12}], "agreement": {"margin": 0.05, "all methods": {"on_each_member's_sign": {"agree": 4, "disagree": 0}, "on_each_pair's_order": {"agree": 5, "disagree": 0, "too_close_to_tell": 1}}, "PBE0-D3(BJ) against ωB97M-V": {"on_each_member's_sign": {"agree": 4, "disagree": 0}, "on_each_pair's_order": {"agree": 5, "disagree": 0, "too_close_to_tell": 1}, "mean_difference": -0.0375, "mean_absolute_difference_as_percent_of_the_mean_size": 2.5, "mean_absolute_difference_in_changes_between_members_as_percent_of_their_mean_size": 12.6}, "r²SCAN-D4 against ωB97M-V": {"on_each_member's_sign": {"agree": 4, "disagree": 0}, "on_each_pair's_order": {"agree": 5, "disagree": 0, "too_close_to_tell": 1}, "mean_difference": -0.188, "mean_absolute_difference_as_percent_of_the_mean_size": 8.8, "mean_absolute_difference_in_changes_between_members_as_percent_of_their_mean_size": 12.6}, "B2GP-PLYP-D3(BJ) against ωB97M-V": {"on_each_member's_sign": {"agree": 4, "disagree": 0}, "on_each_pair's_order": {"agree": 5, "disagree": 0, "too_close_to_tell": 1}, "mean_difference": -0.04, "mean_absolute_difference_as_percent_of_the_mean_size": 2.3, "mean_absolute_difference_in_changes_between_members_as_percent_of_their_mean_size": 12.9}, "CCSD(T) against ωB97M-V": {"on_each_member's_sign": {"agree": 4, "disagree": 0}, "on_each_pair's_order": {"agree": 5, "disagree": 0, "too_close_to_tell": 1}, "mean_difference": -0.0975, "mean_absolute_difference_as_percent_of_the_mean_size": 4.6, "mean_absolute_difference_in_changes_between_members_as_percent_of_their_mean_size": 10.3}}}]}